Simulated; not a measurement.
{"defect": "a dangling bond on N, backed by two Si and one Al", "passivant": "F", "place": "1.1 Å into the amorphous Si₃N₄ from interface 1, the metal face, (0001), of Al₀.₂₅Ga₀.₇₅N under Si₃N₄", "stack": "Si₃N₄ on the polar faces of Al₀.₂₅Ga₀.₇₅N", "series": ["one dangling bond's passivants (at H154, a dangling bond on N, backed by two Si and one Al) in a stack of Si₃N₄ on the polar faces of Al₀.₂₅Ga₀.₇₅N, by the passivant", "F on the dangling bonds in a stack of Si₃N₄ on the polar faces of Al₀.₂₅Ga₀.₇₅N", "F, at the dangling bond that H154 leaves in a stack of Si₃N₄ on the polar faces of Al₀.₂₅Ga₀.₇₅N, and in stacks of the same bonding, by the channel's share of Al"], "model": "The clean cell has 292 atoms and is 11.5 × 11.5 Å in the plane. It repeats 12 Å of Al₀.₂₅Ga₀.₇₅N and 11 Å of amorphous Si₃N₄, with no vacuum. In the plane the Al₀.₂₅Ga₀.₇₅N has r²SCAN's lattice constant of GaN (a = 3.184 Å). About a quarter of each plane's cations are Al, at random, but its band edges are an ordered alloy's. The film is one small network of about 3.0 g/cm³, which stands in for the glass. 10% of its atoms are H, which its band edges and permittivity leave out. Interface 1 has ten Ga–N and three Al–N bonds to the film. Interface 2 has seven N–Si bonds to the film, with three threefold N atoms left unbonded to it. Both faces' bonding was chosen by counting electrons, to fill every bond and to offset the crystal's polarisation. In r²SCAN the highest filled level, which lies mostly on N in the film, is 0.5 eV over the channel's valence edge. The cell has one twofold N atom, five fourfold N atoms and one fivefold Si atom. The cell has the bonds of a model of Si₃N₄ on the polar faces of GaN. That is one of 48 networks that were annealed by switching bonds under a model of springs, with 21 H atoms on chosen sorts of site. The learned potential PET-MAD relaxed the lowest, and r²SCAN chose among eight for a low energy, a clean gap, a small field in the channel and a usual density. The cell was aged until 47 anneals and pushes with PET-MAD proposed nothing that r²SCAN put 0.01 eV lower. r²SCAN then relaxed its atoms and its period. A real interface has many local structures, and this is only one.", "method": "Plane-wave PAW DFT in our DFT code, with waves that fade out about a cutoff of 510 eV and end at 561, the one k-point (¼, ¼, ¼) and 0.01 eV of Gaussian smearing. The meta-GGA r²SCAN and the screened hybrid HSE06 each relaxed all the atoms, at a fixed lattice. The learned potential PET-MAD, which knows no charge, relaxed 12 starts of the bare defect and 40 with the passivant, and proposed their forms. Rough neutral single points, and then the relaxed states' orbitals, suggested which charges could be stable with the Fermi level between about 0.0 and 5.1 eV on HSE06's scale below. No charge past ±4 was tried, nor past ±2 in a cell that differs from the clean one only by an O atom or an added H. r²SCAN relaxed the likeliest forms, and any that were built by rule, with the charge +1, 0 or −1 when bare and 0, −1 or −2 with the passivant. In each charge that the passivated one held, it also relaxed any new form among the lowest two that another learned potential found from those forms and 32 or more distortions. For the passivated defect that search had two rounds, whose starts and forms are counted together, repeats included. The second had more and other distortions, and handed up to twice as many forms to r²SCAN. HSE06 relaxed the lowest of them, and further starts. Each charge's lowest state was then solved again with a free spin and a search for lower electronic states. A charge counts only if it stays at the defect, and its periodic images are removed by this study's own solution of Komsa and Pasquarello's model for layered dielectrics. The single points are only of the charges that HSE06 holds. So small a cell can't show a shallow level. A layer's band edges are calculated apart, in the same functional on a k-mesh, and lined up by the potential at its inner atoms. They are the bulk material's, and lack a thin layer's confinement, though a monolayer's are those of the lone sheet. A crystal's have r²SCAN's shift from spin–orbit coupling, which nothing else has, and a glass's lie in the tails of its bands. No energy has vibrations or temperature.", "known_errors": "Against 10 measured activation energies of H₂'s reaction with dangling bonds and of the H's loss, with zero-point terms, HSE06 was 0.35 eV off on average (16% of their size). That missed our marks, but beat predicting no change between like cases. The others' mean misses were: HISS 0.36 eV (17%), r²SCAN 0.39 eV (18%). At the Si and Ge of a channel, its barriers counted from H₂ in the gas were on average 0.33 eV too low (21%), and its energies to free an H atom 0.48 eV too high (18%). Some of the measured barriers count from H₂ dissolved in the oxide, which could move that first error by 0.1 eV (6%) either way. Those are all in Si, SiGe, SiC or SiO₂, and no other material's, passivant's or step's energy was checked. r²SCAN's anharmonic X–H stretches were on average 2.6% from 12 measured ones, some of them on free surfaces. That failed our check, as it did no better between like cases than predicting no change. Against 10 measured levels of dangling bonds at Si and SiC under SiO₂, HSE06 was 0.58 eV off on average (28% of the gap). That failed our check, as it did no better between like cases than predicting no change. On Si its +1/0 levels were on average 0.31 eV too low (28%), and its 0/−1 levels 0.13 eV too high (12%). On SiC those of a C adatom over a second-layer C, which may not be the measured centre, were 2.01 eV too high (62%). On the hollow site, which was tried afterwards, its +1/0 level was 0.43 eV too low (13%), and its 0/−1 level 0.92 eV too high (28%). Against 46 measured levels of main-group defects in bulk crystals, placed in the middle of such stacks' channels, HSE06 gave a value for 43, and was 0.13 eV off on average (7% of the gap). That missed our marks, but beat predicting no change between like cases. Against 24 measured levels of transition metals placed likewise, HSE06 was 0.18 eV off on average (13% of the gap). That passed our check. Against 9 measured levels in insulators, which are less surely assigned, HSE06 gave a value for 7, and was 0.54 eV off on average (8% of the insulator's calculated gap), mostly too low. That missed our marks, but beat predicting no change between like cases. Against 36 measured valence offsets at insulators, HSE06 was 0.73 eV off on average (36% of their size), mostly too low. That missed our marks, but beat predicting no change between like cases. HSE06's isotropic hyperfine couplings were a median of 22% from 9 measured ones. That missed our marks, but beat predicting no change between like cases. This stack's HSE06 barrier for holes from Al₀.₂₅Ga₀.₇₅N into amorphous Si₃N₄, at its (0001) face, is 0.83 eV (19% of the latter layer's calculated gap) under one laboratory's measurement. This stack's HSE06 barrier for electrons from Al₀.₂₅Ga₀.₇₅N into amorphous Si₃N₄, at its (0001) face, is 0.70 eV (94%) over one laboratory's measurement. At the nitride's K centre (a dangling bond on Si with three N behind it), HSE06 had the neutral's spin on that Si, as measured, at 6 of 6 sites, and the measured negative U at 2 of 6 sites (with no value at 1). The mean of its two levels was 1.22 eV too low (27% of the gap). This is no independent check. A 4×4 k-mesh moved r²SCAN's formation energies of seven defects by up to 0.03 eV (about 1%) in a stack on Si that is 12 Å wide, and a Si vacancy's by 0.18 eV (about 5%) in one of 11 Å. The search for forms had one round unless the method says two, and it can miss a lower one, above all in a glass. After one round, a harder search put some charge over 0.1 eV lower in r²SCAN in 18 of 70 random defects, by 0.55 eV on average (19% of those formation energies) and up to 1.3. After two, a third round did so in 8 of 50 others, by 0.47 eV on average (23% of those formation energies) and up to 1.0. A state with fewer than two unpaired electrons had our DFT code's light search for lower electronic states, and its standard one lowered none of 180 such states. In 139 defects, VASP's r²SCAN levels on the same structures differed by 0.02 eV on average (0.8% of the first layer's HSE06 gap). In 73 cases drawn at random, a wider search from another seed found a passivated form over 0.1 eV lower in r²SCAN for 21, by up to 3.44 eV (74% of its binding energy). In 69 cases, VASP's r²SCAN binding energy on the same structures differed by 0.03 eV on average (0.5%).", "notes": ["The stack was built round an H atom at this site, so a larger passivant may have less room than one that was there as the insulator grew.", "In each charge the search preferred forms in which the passivant stays as a cap on that atom. One with other bonds can be lower.", "In HSE06's charge −1 the passivant has left the defect's own atoms, and bonds to Si203 and Si229.", "In HSE06's charge −2 the passivant has left the defect's own atoms, and bonds to Ga137 and Al144.", "The lone interstitial: In HSE06's charge −1 it brings the new bonds Si190–N245, Si206–N269 and Si206–F293. Charge +1 is lower in part of the gap, with holes in a new bond between two of the stack's anions beside the F.", "Where a charge has rebonded, that goes into its binding and reaction energies too.", "In HSE06 the valence band of amorphous Si₃N₄ reaches into the gap of Al₀.₂₅Ga₀.₇₅N, to 0.69 eV, so a level or a Fermi level under that lies in that band.", "Bare: A level within about 1 eV of an edge of amorphous Si₃N₄ may be that of a carrier which the glass traps by itself, beside the defect.", "With the passivant: In HSE06's charge −1 and −2 every held start rebonded, so that the defect left the site at which it was made, or spread into the glass. A level to a charge that stayed includes that rearrangement, which needn't be undone when the carrier returns.", "With the passivant: In r²SCAN charge 0 lies 0.71 eV lower, by its relaxation alone, once the defect has moved to a site nearby, which isn't counted here.", "With the passivant: In charge −1 the atoms ended in different forms in HSE06 and r²SCAN, so part of their difference is one of structure.", "With the passivant: In HSE06's charge −2 one of the stack's own H atoms has left its bond (Ga137–H160), which makes another defect. Its energy and levels include that reaction.", "With the passivant: A level within about 1 eV of an edge of amorphous Si₃N₄ may be that of a carrier which the glass traps by itself, beside the defect."], "conventions": "Edges, levels and orbitals count from each functional's own valence edge of Al₀.₂₅Ga₀.₇₅N, where that layer comes nearest to the bare defect, though a lone interstitial inside that layer counts from the edge at its own place. A built-in field makes that edge vary with depth, which moves any energy that changes the charge. A binding energy is what it takes to remove the passivant, and a reaction energy is negative where passivation gives energy off. An energy at an edge or at mid-gap has the Fermi level there in Al₀.₂₅Ga₀.₇₅N, and each defect in its lowest held charge. Atoms keep their numbers in the clean stack, added ones follow those, and z runs across the layers. Each near atom is at its periodic image nearest the defect, so a bond may cross the cell's edge. An IAO charge is an atom's charge in our DFT code's intrinsic atomic orbitals.", "band_edges_eV": {"HSE06": {"Al₀.₂₅Ga₀.₇₅N": {"valence": 0.0, "conduction": 3.72}, "amorphous Si₃N₄": {"valence": 0.69, "conduction": 5.13}}, "HISS": {"Al₀.₂₅Ga₀.₇₅N": {"valence": 0.0, "conduction": 4.6}, "amorphous Si₃N₄": {"valence": 0.62, "conduction": 5.89}}, "TASK": {"Al₀.₂₅Ga₀.₇₅N": {"valence": 0.0, "conduction": 3.68}, "amorphous Si₃N₄": {"valence": 0.77, "conduction": 5.28}}, "r²SCAN": {"Al₀.₂₅Ga₀.₇₅N": {"valence": 0.0, "conduction": 2.9}, "amorphous Si₃N₄": {"valence": 0.75, "conduction": 4.3}}, "G₀W₀ from HSE06, in the bulk crystal, on HSE06's scale, with no like correction to the defect's levels": {"known_error": "G₀W₀'s edges aren't shown to be better than the hybrids'. It has no vertex terms or vibrations, its gap of Si is 1.41 eV, or 26% over the 1.12 measured at room temperature, and a start from r²SCAN made seven crystals' gaps 6 to 15% narrower.", "Al₀.₂₅Ga₀.₇₅N": {"valence": -0.83, "conduction": 3.66}}}, "binding_energy_eV": {"against a free F atom": {"with both in charge −1": {"HSE06": 1.89, "HISS": 1.93, "r²SCAN": 2.34}, "at mid-gap": {"HSE06": 1.89, "HISS": 1.93, "r²SCAN": 2.37}, "at the conduction edge": {"HSE06": 3.72, "HISS": 4.13, "r²SCAN": 3.82}}}, "reaction_energy_at_mid-gap_eV": {"exchanging atoms with F₂ molecules": {"HSE06": -1.12, "HISS": -1.28, "r²SCAN": -1.52}, "from HF, giving off 1/2 H₂": {"HSE06": 1.79, "HISS": 1.76, "r²SCAN": 1.3}}, "effect on the gap of Al₀.₂₅Ga₀.₇₅N": {"bare, it has a deep level in the gap; with the passivant, it has a deep level in the gap, with a charge that has rebonded": ["HSE06", "HISS", "TASK", "r²SCAN"]}, "charge_transition_levels_eV": {"passivated": {"0/−1": {"HSE06": 1.07, "HISS": 1.46, "TASK": 0.33, "r²SCAN": 0.26}, "−1/−2": {"HSE06": 1.89, "HISS": 2.4, "TASK": 1.27, "r²SCAN": 1.42}}}, "agreement_of_the_functionals": {"spread_of_the_binding_energy_at_mid-gap": "0.48 eV, or 25% of HSE06's binding energy", "all_give_the_reaction_with_the_elements_one_sign": true}, "bare_at_mid-gap_in_HSE06": [{"charge": "−1", "net_spin_moment_mu_B": 0, "atoms": [{"atom": "N153", "bonds_angstrom": {"Si218": 1.739, "Si200": 1.751, "Al144": 1.9}, "bond_angles_degrees": [115.1, 120.0, 121.9], "iao_charge": -1.1, "iao_charge_in_the_clean_stack": -0.93}], "largest_move_of_a_host_atom_angstrom": {"within 5 Å": 0.19, "beyond": 0.04}, "included_correction_for_periodic_images_eV": 0.12}], "passivated_in_HSE06": [{"charge": "0", "net_spin_moment_mu_B": 0, "atoms": [{"atom": "F293", "bonds_angstrom": {"N153": 1.441}, "iao_charge": -0.22}, {"atom": "N153", "bonds_angstrom": {"F293": 1.441, "Si200": 1.88, "Si218": 1.897, "Al144": 2.087}, "bond_angles_degrees": [92.6, 100.6, 103.6, 113.8, 117.7, 121.2], "iao_charge": -0.49, "iao_charge_in_the_clean_stack": -0.93}], "new_bonds_angstrom": {"N153–F293": 1.44}, "largest_move_of_a_host_atom_angstrom": {"within 5 Å": 0.2, "beyond": 0.07}, "included_correction_for_periodic_images_eV": 0.0}, {"charge": "−1", "net_spin_moment_mu_B": 1, "atoms": [{"atom": "F293", "bonds_angstrom": {"Si203": 1.685, "Si229": 2.081}, "bond_angles_degrees": [90.8], "iao_charge": -0.5}, {"atom": "N153", "bonds_angstrom": {"Si218": 1.75, "Si200": 1.758, "Al144": 1.897}, "bond_angles_degrees": [115.0, 118.9, 122.4], "iao_charge": -1.1, "iao_charge_in_the_clean_stack": -0.93}, {"atom": "N241", "bonds_angstrom": {"Si217": 1.806, "Si201": 1.824, "Si203": 2.141}, "bond_angles_degrees": [114.9, 117.9, 122.3], "iao_charge": -0.8, "iao_charge_in_the_clean_stack": -1.03}, {"atom": "N177", "bonds_angstrom": {"H178": 1.024, "Si191": 1.726, "Si223": 1.847}, "bond_angles_degrees": [104.1, 114.1, 141.5], "iao_charge": -0.88, "iao_charge_in_the_clean_stack": -1.01}], "new_bonds_angstrom": {"Si203–F293": 1.68, "Si229–F293": 2.08}, "largest_move_of_a_host_atom_angstrom": {"within 5 Å": 0.55, "beyond": 0.17}, "hirshfeld_spins": {"N241": 0.55, "N177": 0.27}, "hyperfine_couplings_MHz": [{"atom": "F293", "isotope": "F-19", "isotropic": 153.5, "principal_values": [90.5, 95.3, 274.8]}, {"atom": "N241", "isotope": "N-14", "isotropic": 42.5, "principal_values": [9.5, 9.7, 108.3]}, {"atom": "N177", "isotope": "N-14", "isotropic": 19.4, "principal_values": [2.2, 2.4, 53.8]}, {"atom": "Si201", "isotope": "Si-29", "isotropic": 27.8, "principal_values": [26.7, 27.1, 29.6]}], "localised_orbitals": [{"eV": 1.07, "spin": "down", "filling": 1.0, "share_on_the_near_atoms": 0.58, "largest_shares": {"N290": 0.17, "N261": 0.15, "N240": 0.13, "N153": 0.12}}, {"eV": 1.07, "spin": "up", "filling": 1.0, "share_on_the_near_atoms": 0.59, "largest_shares": {"N290": 0.17, "N261": 0.15, "N240": 0.14, "N153": 0.12}}, {"eV": 3.39, "spin": "down", "filling": 0.0, "share_on_the_near_atoms": 0.53, "largest_shares": {"N241": 0.47, "N177": 0.23}}], "included_correction_for_periodic_images_eV": 0.12, "near_atoms_angstrom": {"N153": [-0.13, -0.63, -0.41], "Si218": [-1.7, -0.82, 0.35], "Si200": [1.29, -1.52, 0.11], "Al144": [-0.19, 0.05, -2.19], "F293": [-1.22, 1.91, 1.4], "N269": [-1.31, -1.11, 2.11], "N240": [-2.73, 0.58, -0.12], "N284": [1.56, -1.51, 1.84], "N272": [1.63, 2.43, -0.41], "N238": [2.85, -0.91, -0.44], "N290": [1.0, -3.12, -0.43], "N131": [1.11, -1.11, -2.98], "N289": [2.59, 1.0, 1.92], "N276": [-2.72, -2.06, -0.34], "N126": [-1.93, -0.38, -2.83], "N267": [0.16, 0.44, 3.45], "H160": [-0.99, 3.4, -0.63], "Si217": [1.32, 1.69, 2.94], "N241": [0.5, 3.07, 2.09], "Si229": [-3.24, 1.43, 1.22], "Si201": [1.33, 3.77, 0.62], "Si203": [-1.61, 3.36, 2.16], "H178": [2.01, 4.46, 3.14], "N177": [1.14, 4.57, 3.68], "Si191": [-0.06, 5.53, 2.89], "Si223": [1.39, 3.5, 5.16]}}, {"charge": "−2", "net_spin_moment_mu_B": 0, "atoms": [{"atom": "F293", "bonds_angstrom": {"Al144": 1.927, "Ga137": 1.943}, "bond_angles_degrees": [103.6], "iao_charge": -0.5}, {"atom": "N153", "bonds_angstrom": {"Si200": 1.737, "Si218": 1.738, "Al144": 1.928}, "bond_angles_degrees": [114.6, 120.6, 123.3], "iao_charge": -1.11, "iao_charge_in_the_clean_stack": -0.93}, {"atom": "Ga137", "bonds_angstrom": {"N132": 1.94, "F293": 1.943, "N121": 1.961, "N124": 1.98}, "bond_angles_degrees": [76.6, 87.9, 108.3, 112.5, 113.5, 154.4], "iao_charge": 0.93, "iao_charge_in_the_clean_stack": 0.7}, {"atom": "H160", "bonds_angstrom": {"Si201": 1.562}, "iao_charge": -0.2, "iao_charge_in_the_clean_stack": -0.17}], "new_bonds_angstrom": {"Ga137–F293": 1.94, "Al144–F293": 1.93, "H160–Si201": 1.56}, "broken_bonds_angstrom": {"Ga137–H160": 2.08}, "largest_move_of_a_host_atom_angstrom": {"within 5 Å": 0.56, "beyond": 0.11}, "localised_orbitals": [{"eV": 1.52, "spin": "both", "filling": 1.0, "share_on_the_near_atoms": 0.66, "largest_shares": {"N290": 0.24, "N153": 0.21, "N261": 0.1, "N240": 0.06}}], "included_correction_for_periodic_images_eV": 0.47}], "higher_forms_with_the_passivant": {"charge −1": {"HSE06": [{"eV_higher": 0.11, "net_spin_moment_mu_B": 1, "new_bonds_angstrom": {"Ga137–F293": 2.0, "Al144–F293": 1.87, "H160–Si201": 1.56}, "broken_bonds_angstrom": {"Ga137–H160": 2.07}}], "r²SCAN": [{"eV_higher": 0.07, "net_spin_moment_mu_B": 1, "new_bonds_angstrom": {"Si203–F293": 1.69, "Si229–F293": 2.1}}, {"eV_higher": 0.45, "net_spin_moment_mu_B": 1, "new_bonds_angstrom": {"Si229–F293": 1.74}}]}, "charge −2": {"r²SCAN": [{"eV_higher": 0.38, "net_spin_moment_mu_B": 0, "new_bonds_angstrom": {"Si203–F293": 1.78, "Si229–F293": 1.88}}]}}, "run_times": ["r²SCAN relaxation in our DFT code, 29 runs (291 to 293 atoms): 58 to 2,036 s each on 16 vCPUs (AMD EPYC, AMD EPYC 9755, Intel Xeon, Intel Xeon 6975P-C).", "search of the defect's forms with the learned potential PET-MAD, 5 runs (291 to 293 atoms): 286 to 1,302 s each on 16 vCPUs (AMD EPYC).", "r²SCAN single point with a search for lower states in our DFT code, 6 runs (291 to 293 atoms): 137 to 375 s each on 16 vCPUs (AMD EPYC, Intel Xeon, Intel Xeon 6975P-C).", "r²SCAN rough single points on the proposed forms in our DFT code, 11 runs (291 to 293 atoms): 70 to 304 s each on 16 vCPUs (AMD EPYC, AMD EPYC 9755, Intel Xeon).", "HSE06 relaxation in our DFT code, 3 runs (292 to 293 atoms): 342 to 1,275 s each on 16 vCPUs (AMD EPYC, Intel Xeon 6975P-C, Intel Xeon Platinum 8259CL).", "HSE06 single point with a search for lower states in our DFT code, 4 runs (291 to 292 atoms): 36 to 133 s each on one H200.", "HSE06 relaxation in our DFT code, 2 runs (291 atoms): 21 to 31 s each on one H200.", "HSE06 relaxation in our DFT code, 5 runs (291 to 292 atoms): 17 to 39 s each on one H100.", "HISS single point with a search for lower states in our DFT code, 4 runs (291 to 292 atoms): 54 to 59 s each on one H100.", "HISS single point with a search for lower states in our DFT code, 2 runs (291 to 292 atoms): 59 to 62 s each on one H200.", "TASK single point with a search for lower states in our DFT code, 3 runs (291 to 292 atoms): 134 to 299 s each on 16 vCPUs (AMD EPYC).", "r²SCAN relaxation in our DFT code, 11 runs (292 atoms): 13 to 42 s each on one H100.", "relaxations with a learned potential, and not DFT, 12 runs (292 to 293 atoms): 9 to 32 s each on one shared H100.", "r²SCAN single point with a search for lower states in our DFT code, 3 runs (292 atoms): 12 to 15 s each on one H100.", "HSE06 single point with a search for lower states in our DFT code, 3 runs (292 atoms): 36 to 42 s each on one H100.", "TASK single point with a search for lower states in our DFT code, 3 runs (292 atoms): 13 to 16 s each on one H100.", "HSE06 relaxation in our DFT code (293 atoms): 774 s on 32 vCPUs (AMD EPYC).", "HSE06 single point with a search for lower states in our DFT code, 3 runs (293 atoms): 1,108 to 1,239 s each on 32 vCPUs (AMD EPYC 9755, Intel Xeon)."]}